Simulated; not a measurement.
{"formula": "La3S4", "space_group": "I-43d", "property": "the elastic constants, and the bulk, shear and Young's moduli", "method": {"name": "small strains, starting from the crystal as relaxed in SCAN", "program": "VASP 6.6.1", "run_in": "SCAN", "as_run": ["VASP strained the relaxed crystal, in SCAN."], "in_general": "The cell is strained slightly along each independent direction, its atoms are relaxed, and the elastic constants are read from the stresses, in the ground state's own method and magnetic order. The moduli are Hill's means for a dense polycrystal at 0 K. They say how a perfect crystal gives at first, and nothing of when it yields or breaks. Our DFT code, VASP or ABINIT gives the forces and stresses, and our own scripts fit the constants to them. Outside our DFT code they also relax the atoms, and they correct VASP's stress for its cutoff."}, "notes": ["VASP strained the relaxed crystal, in SCAN."], "caution": "Some of these results are doubtful; see the notes after them.", "values": {"bulk_modulus_in_GPa": 80, "shear_modulus_in_GPa": 25, "Young's_modulus_in_GPa": 69}, "structure": {"cell": {"a": 8.745}, "sites": [["La", "12a", 0.375, 0, 0.25], ["S", "16c", 0.0744, 0.0744, 0.0744]], "relaxed_in": "SCAN", "starting_structure": "a measured one from the Crystallography Open Database"}, "notes_on_the_results": {"notes": ["Elastic constants in GPa (atoms relaxed under strains of about 2%): C₁₁ = 109, C₁₂ = 64.7, C₄₄ = 27.8.", "A polycrystal, by Hill's mean: bulk modulus 79.6 GPa, shear modulus 25.5 GPa, Young's modulus 69.1 GPa, Poisson's ratio 0.36.", "A strain moves atoms by up to 0.09 Å, so a constant may depend on the strain's size."]}, "run_times": {"this_calculation": ["The learned potential PET-OMat, finite-difference Hessian to precondition DFT's relaxation, 3 runs (14 atoms): 8 to 9 s each on 4 vCPUs (Intel Xeon), summing to 25 s.", "VASP, SCAN relaxation in a fixed cell for the elastic constants, 2 runs (14 atoms, 8×8×8 k-mesh): 23 min (6 steps) and 28 min (4 steps) on 32 vCPUs (Intel Xeon).", "VASP, SCAN relaxation in a fixed cell for the elastic constants (14 atoms, 8×8×8 k-mesh, 3 steps): 16 min on 16 vCPUs (AMD EPYC).", "VASP, SCAN single point for the elastic constants (14 atoms, 8×8×8 k-mesh): 6.3 min on 16 vCPUs (AMD EPYC).", "Together these used 33 vCPU-hours."]}}